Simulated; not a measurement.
{"formula": "Bi2Te3", "space_group": "R-3m", "property": "a dopant's or impurity's charge states, levels and formation energy", "of": {"defect": "Al on Bi's site"}, "series": ["Guests on Bi's site in Bi2Te3 (R-3m)", "Al on Bi's site in different crystals"], "results": {"r²SCAN+rVV10": {"method": {"name": "r²SCAN+rVV10 supercell at one k-point, searched from several starting structures in PBEsol, corrected for its size, and set against HSE06's band edges, with the energies of the states that are stable or nearly so from a larger supercell of 95 atoms at four k-points", "program": "VASP 6.6.1 for the supercells and the alignment of the band edges, and our DFT code for the host's permittivities, gap in HSE06 and competing phases, with our own scripts for the search, the relaxations and the size correction", "known_error": "As it's run here, against 16 measured levels of s and p elements on a site (12 in Si or Ge), this method was 0.09 eV off on average, or 7% of the gap (34% at worst), where guessing mid-gap is 31% off. That passed our mark. It gave no value for 2 more. For impurities of all sorts it missed our pass mark in Ge, since it lacked over a fifth of the levels and it often mistook the change from one guest to another: 29 levels were 24% of the gap off on average, and mostly too high. The tests of the method as it's run here weren't blind: the calculation, and our rules for which values count, were refined after results on those cases had been seen, though nothing was fitted to them. Formation energies were checked only for 8 interstitial 3d metals in Si, and were 0.43 eV (16%) from measured ones on average, and mostly too low.", "formation_energies": "They are VASP's, all lowered by 0.03 eV, which is our DFT code's difference from it on single points at a charge of 0, each with its own elements. That is because VASP's PAW files here are lighter."}, "values": {"host_band_gap_in_HSE06_eV": 0.84, "stable_charges": [0], "further_charges_may_be_stable": true, "transition_levels": [], "formation_energy_with_fermi_level_at_valence_band_top_eV": {"0": 0.48, "-1": 1.51, "-2": 2.6}, "formation_energy_with_fermi_level_in_mid_gap_eV": 0.48, "growth_for_these_energies": {"favours_the_defect": "most", "chemical_potentials_from_elements_at_0_K_eV": {"Al": -1.21, "Bi": -0.57}, "in_equilibrium_with": ["solid Al₂Te₃ from the Materials Project"]}}, "bader_charges": {"method": "Bader's partition of r²SCAN+rVV10's density in our DFT code, on VASP's structures and spins, in units of e. They are usually much smaller than formal charges.", "by_the_cell's_charge": {"0": {"guest": 1.82, "atom_that_it_replaces": 0.74, "nearest_neighbours": [{"element": "Te", "count": 6, "mean_charge": -0.72, "in_the_perfect_crystal": -0.54}]}}}, "second_code": {"method": "Our DFT code repeated the stable states in r²SCAN+rVV10 as single points on VASP's structures and spins, with its own PAW files and its own energies of the elements. It then searched each for a lower electronic state, with the spin free and the atoms held. The structures, the band edges, any change in a larger supercell and any hydrogen-like estimate are taken from the first calculation, so those aren't checked.", "formation_energy_from_the_elements_in_mid_gap": {"VASP_eV": -0.14, "dft_eV": -0.16, "difference_as_percent": -18.1}, "search_by_charge": {"0": "It found no state more than 0.05 eV lower."}}}, "HSE06": {"method": {"name": "HSE06 supercell at one k-point, with the atoms relaxed from where r²SCAN+rVV10 left them after a search in PBEsol, and corrected for its size, with r²SCAN+rVV10's changes of energy in a larger supercell of 95 atoms at four k-points", "program": "Our DFT code, after the semilocal runs in VASP 6.6.1, with our own scripts for the search, the relaxations and the size correction", "known_error": "As it's run here, against 18 measured levels of s and p elements on a site (13 in Si or Ge), this method was 0.08 eV off on average, or 9% of the gap (36% at worst), and mostly too high, where guessing mid-gap is 32% off. That passed our mark. For impurities of all sorts it missed our pass mark in Ge, since it lacked over a fifth of the levels and it often mistook the change from one guest to another: 30 levels were 24% of the gap off on average, and mostly too high. The tests of the method as it's run here weren't blind: the calculation, and our rules for which values count, were refined after results on those cases had been seen, though nothing was fitted to them."}, "values": {"host_band_gap_eV": 0.86, "stable_charges": [0], "further_charges_may_be_stable": true, "transition_levels": []}}, "DD-RSH-CAM": {"method": {"name": "DD-RSH-CAM supercell at one k-point, with the atoms relaxed from where r²SCAN+rVV10 left them after a search in PBEsol, and corrected for its size, with r²SCAN+rVV10's changes of energy in a larger supercell of 95 atoms at four k-points", "program": "Our DFT code, after the semilocal runs in VASP 6.6.1, with our own scripts for the search, the relaxations and the size correction", "known_error": "As it's run here, against 16 measured levels of s and p elements on a site (13 in Si or Ge), this method was 0.10 eV off on average, or 10% of the gap (42% at worst), and mostly too high, where guessing mid-gap is 31% off. That passed our mark. It gave no value for 2 more. For impurities of all sorts it missed our pass mark in Ge, since it lacked over a fifth of the levels and it often mistook the change from one guest to another: 30 levels were 23% of the gap off on average, and mostly too high. The tests of the method as it's run here weren't blind: the calculation, and our rules for which values count, were refined after results on those cases had been seen, though nothing was fitted to them."}, "values": {"host_band_gap_eV": 0.7, "stable_charges": [0], "further_charges_may_be_stable": true, "transition_levels": []}}}, "agreement": "The functionals r²SCAN+rVV10, HSE06 and DD-RSH-CAM agree that this defect stays neutral, with no donor or acceptor level. Further charges may be stable in each. These results aren't independent: the hybrids start from r²SCAN+rVV10's structures and spins, or from each other's, and try no other charge, and r²SCAN+rVV10 takes HSE06's band edges.", "formation_energy_from_the_elements_in_mid_gap": {"about": "The guest comes from its element at 0 K, and any atom that it replaces returns to its own, so no compound limits their chemical potentials. The Fermi level is in the middle of HSE06's gap, and each method has its own lowest charge there. The elements have r²SCAN's structures and magnetic orders in each method, but for weak moments and moves worth under 0.05 eV, and any change that r²SCAN found in a larger supercell is added in each. Unless it's noted otherwise, the r²SCAN and rev-vdW-DF2 values are VASP's, shifted by our DFT code's difference from it on single points in r²SCAN. The HSE06 value comes from the same code and supercells as its levels, with no dispersion forces. The rev-vdW-DF2 value comes from single points in VASP on r²SCAN's structures and spins, at each charge within 0.5 eV of the lowest in r²SCAN. HSE06's and rev-vdW-DF2's formation energies haven't been checked against measurements.", "r²SCAN+rVV10": {"program": "VASP, shifted towards our DFT code", "charge": 0, "energy_eV": -0.16}, "HSE06": {"program": "our DFT code", "charge": 0, "energy_eV": -0.32, "by_charge_with_fermi_level_at_valence_band_top_eV": {"0": -0.32}}, "rev-vdW-DF2": {"program": "VASP, shifted towards our DFT code", "charge": 0, "energy_eV": -0.09}, "agreement": {"on_the_sign": "too near zero to tell", "spread_eV": 0.23, "spread_as_percent_of_the_mean_size": 121}}, "explaining_quantities": {"about": "These are for the first supercell, and the charges that came out stable, except those whose energy is only an estimate. Each functional relaxes from the last one's structure, and stops once it's predicted to gain under 8 meV more (16 in r²SCAN, after its first step), so distances may be a few hundredths of an Å off its own minimum, or still the last one's. One k-point can split bonds that should be equal, by as much as 6% for a soft centre in a narrow gap, and so a splitting of that size doesn't show a real distortion. A guest's move off its site may be false too. Orbitals are Kohn–Sham ones at the supercell's one k-point, which misses the band edges, and count from that functional's own valence-band top with no correction for the cell's charge, so they aren't transition levels. The nearest atoms needn't all be bonded.", "host_band_edges_on_r²SCAN+rVV10's_structure_with_the_mean_potentials_aligned": {"r²SCAN+rVV10": {"valence_band_top_eV": 0.0, "conduction_band_bottom_eV": 0.66}, "HSE06": {"valence_band_top_eV": -0.18, "conduction_band_bottom_eV": 0.66}}, "host_static_permittivity_in_r²SCAN_principal_values": [23.5, 102.9, 102.9], "r²SCAN+rVV10": {"moments_and_shares": "within VASP's atomic spheres", "nearest_atoms_of_the_replaced_atom_Å": {"Te": [3.05, 3.08, 3.11, 3.25, 3.27, 3.28]}, "by_charge": {"0": {"no_atom_moved_in_this_functional": true, "nearest_atoms_Å": {"Te": [2.78, 2.81, 2.82, 2.84, 3.04, 3.08]}, "guest_off_its_site_Å": 0.18, "largest_move_of_a_host_atom_Å": 0.42, "the_cell's_moment_μB": 0, "highest_filled_orbital": {"eV": -0.32, "percent_on_the_guest": 0}, "lowest_empty_orbital": {"eV": 0.91, "percent_on_the_guest": 12}}}}, "HSE06": {"moments_and_shares": "Hirshfeld's and Voronoi's, in our DFT code", "nearest_atoms_of_the_replaced_atom_Å": {"Te": [3.05, 3.07, 3.09, 3.25, 3.27, 3.27]}, "by_charge": {"0": {"no_atom_moved_in_this_functional": true, "nearest_atoms_Å": {"Te": [2.78, 2.8, 2.81, 2.83, 3.04, 3.07]}, "guest_off_its_site_Å": 0.18, "largest_move_of_a_host_atom_Å": 0.42, "the_cell's_moment_μB": 0, "highest_filled_orbital": {"eV": -0.3, "percent_on_the_guest": 1}, "lowest_empty_orbital": {"eV": 1.21, "percent_on_the_guest": 13}}}}, "DD-RSH-CAM": {"moments_and_shares": "Hirshfeld's and Voronoi's, in our DFT code", "nearest_atoms_of_the_replaced_atom_Å": {"Te": [3.05, 3.08, 3.11, 3.25, 3.27, 3.28]}, "by_charge": {"0": {"no_atom_moved_in_this_functional": true, "nearest_atoms_Å": {"Te": [2.78, 2.81, 2.82, 2.84, 3.04, 3.08]}, "guest_off_its_site_Å": 0.18, "largest_move_of_a_host_atom_Å": 0.42, "the_cell's_moment_μB": 0, "highest_filled_orbital": {"eV": -0.34, "percent_on_the_guest": 1}, "lowest_empty_orbital": {"eV": 0.99, "percent_on_the_guest": 14}}}}}, "structure": {"host": {"relaxed_in": "r²SCAN+rVV10", "relaxed_by": "our DFT code", "cell": {"a": 4.395, "c": 31.38}, "sites": [["Bi", "6c", 0, 0, 0.3984], ["Te", "3a", 0, 0, 0], ["Te", "6c", 0, 0, 0.2137]], "starting_structure": "a measured one from the Crystallography Open Database"}, "defect_in_r²SCAN+rVV10": {"supercell_vectors_Å": [[-10.987, 3.806, 0.0], [-2.197, 6.344, -10.46], [-2.197, -8.881, -10.46]], "the_16_nearest_atoms_from_the_guest_by_charge_Å": {"0": [["Te", -0.03, 2.26, 1.62], ["Te", 1.98, -1.1, 1.67], ["Te", -2.0, -1.11, 1.66], ["Te", 0.01, -2.21, -1.77], ["Te", -2.06, 1.27, -1.84], ["Te", 2.1, 1.31, -1.83], ["Bi", -2.16, -3.72, 0.14], ["Bi", 2.21, -3.72, 0.14], ["Bi", -4.35, 0.08, 0.13], ["Bi", 4.36, 0.08, 0.14], ["Bi", 2.19, 3.83, 0.15], ["Bi", -2.21, 3.84, 0.15], ["Bi", -2.17, -1.14, -3.97], ["Bi", 2.23, -1.17, -3.98], ["Bi", 0.01, 2.64, -3.96], ["Te", 0.03, -2.39, 4.78]]}}}, "notes": {"on all the methods": ["Charges from 0 to −2 were calculated, in a supercell of 50 atoms whose images lie 11.6 Å apart. There, at one mean-value k-point, away from Γ, VASP relaxed 32 defect structures with PBEsol, and then, with r²SCAN+rVV10, the best at each charge that the defect held. A relaxation stops, often at its first step in the second functional, once it is predicted to gain under 4 meV more in the first or 8 meV in the second (16 after its first step), and that gain is counted. One that runs out of steps may have up to 50 meV left. The size correction (after Kumagai and Oba) uses a static permittivity of 23 to 103 by axis. Of the structures in PBEsol, 12 began from random distortions, at charges of 0, −1 and −2. Where PBEsol left other forms near the best there, the lowest few were relaxed in r²SCAN+rVV10 too. That stage found no clearly lower state that is counted.", "No run was made at a positive charge, since the search stops where PBEsol shows no level of the defect's own for more holes, so such a state isn't ruled out.", "Only the nearest neighbours are listed, so longer bonds may be left out.", "Every value leaves out spin–orbit coupling, which in r²SCAN+rVV10 narrows the host's gap by 0.60 eV (88%).", "The host was relaxed with its symmetry kept. On a coarser k-mesh that both codes took, VASP's gap with the supercell's PAW files differs from our DFT code's in HSE06 by −0.060 eV (−7.1%), and in DD-RSH-CAM by −0.023 eV (−3.4%). The conduction-band bottom is set by our DFT code's gap, so depths below it from VASP's cells would change by as much against VASP's own.", "DD-RSH-CAM's share of exact exchange comes from the electronic permittivity in r²SCAN, and wasn't made self-consistent. Fitted to the screening in the random-phase approximation on r²SCAN's bands, its inverse range is 1.16 Å⁻¹.", "Spin–orbit coupling closes the host's gap in r²SCAN, or nearly does, and may invert its bands, so that gap's change may understate how far the edges move.", "The search can still miss a lower structure. In 91 settled defects of a random sample, twelve further random starting structures at each charge that they held lowered the least energy at some Fermi level by over 0.1 eV in 11, in r²SCAN's first supercell. The median of those falls was 0.4 eV (17% of the gap), and the largest 1.9 eV. Counting unstable charges too, 27 of 424 states fell by over 0.1 eV. This record's values include no such further random structures.", "To scale any error here, 0.1 eV is 12% of this crystal's gap in HSE06. The tests and other runs of ours that the methods' notes cite mostly used earlier builds of the programs."], "on r²SCAN+rVV10": ["Aligned by the mean electrostatic potential, HSE06's valence-band top lies 0.18 eV below r²SCAN+rVV10's, and its conduction-band bottom level with r²SCAN+rVV10's, whose gap is 0.66 eV with the supercell's settings. Unless it is said below, a deep level stays put while those edges move, so its depth changes by that edge's shift.", "With r²SCAN+rVV10, VASP also relaxed the states that are stable or nearly so in a larger supercell, of 95 atoms whose images lie 15.2 Å apart, and corrected them likewise. That changed their energies by −0.21 eV at 0, −0.12 eV at −1 and −0.02 eV at −2. In that cell they and the perfect crystal were last relaxed with four k-points in place of one, which by itself changed their energies by up to 0.16 eV, except that a state with a trapped or a widely spread carrier kept one, and takes that change from a state without it. The results include those changes, while the structures are the first cell's. Any other charge takes the change of the nearest one that was repeated. Counting from the valence-band top, the first cell alone gave no level in the gap. A still larger cell might move the formation energy by up to as much again, either way.", "The defect is neutral at every Fermi level, with no level in the gap. No negative state was found to be stable in the gap (though the crossing (0/−1) lies only 0.19 eV inside the conduction band).", "At a charge of 0, it has 6 Te at 2.78 to 3.08 Å, where Bi had 6 Te at 3.06 to 3.26 Å.", "At a charge of −1 and −2, where it isn't stable, the last carriers may be the band's own, which only so small a cell holds near the defect.", "The chemical potentials rest on energies at 0 K in r²SCAN+rVV10, by our DFT code, of the elements, the host and any competing phases, each relaxed within its symmetry and searched for lower magnetic states in small cells. Those phases were picked from lists of known and predicted crystals by earlier calculations and learned potentials' estimates, so one may have been missed. Unmeasured cells that seem to be only the host with a little of the guest weren't counted.", "The formation energy depends only on the difference between the two chemical potentials, and other pairs may give the same."], "on HSE06": ["Our DFT code then relaxed the perfect cell and three of the defect's structures in HSE06, on the same lattice but without dispersion forces. The perfect cell's atoms moved by up to 0.03 Å, which gained 0.03 eV, and the defect's structures were given the same moves beforehand. The valence-band top and the gap of 0.86 eV are HSE06's by our DFT code for the crystal's own cell, whose atoms were relaxed likewise, but on a k-mesh and with its symmetry kept. That widened the gap by 0.02 eV.", "At each structure's end our DFT code searched for a lower electronic state, with the net spin free. The atoms were held in that search, so it can miss a state that is lower only once they have moved. For the states that count it found none more than 0.03 eV lower.", "With r²SCAN+rVV10, VASP also relaxed the states that are stable or nearly so in a larger supercell, of 95 atoms whose images lie 15.2 Å apart, and corrected them likewise. That changed their energies by −0.21 eV at 0, −0.12 eV at −1 and −0.02 eV at −2. In that cell they and the perfect crystal were last relaxed with four k-points in place of one, which by itself changed their energies by up to 0.16 eV, except that a state with a trapped or a widely spread carrier kept one, and takes that change from a state without it. HSE06 wasn't run in that cell, and its energies at those charges are given the same changes. Any other charge takes the change of the nearest one that was repeated.", "The defect is neutral at every Fermi level, with no level found in the gap. No positive state was found to be stable in the gap. No negative state was found to be stable in the gap (though the crossing (0/−1) lies only 0.24 eV inside the conduction band).", "Counting from the valence-band top, the study from r²SCAN+rVV10's energies, in HSE06's gap of 0.84 eV on r²SCAN's structure, has no level in the gap.", "At a charge of 0, it has 6 Te at 2.78 to 3.07 Å, where Bi had 6 Te at 3.05 to 3.25 Å.", "The defect's own relaxation in HSE06 gained 0.00 eV at 0, 0.01 eV at −1 and 0.01 eV at −2."], "on DD-RSH-CAM": ["Our DFT code then relaxed the perfect cell and three of the defect's structures in DD-RSH-CAM, on the same lattice but without dispersion forces. The perfect cell's atoms hardly moved. The valence-band top and the gap of 0.70 eV are DD-RSH-CAM's by our DFT code for the crystal's own cell, whose atoms were relaxed likewise, but on a k-mesh and with its symmetry kept. That hardly changed the gap. DD-RSH-CAM's share of exact exchange falls from 100% at short range to 4% at long range, which is the inverse of the crystal's electronic permittivity, and is half way between at 0.4 Å.", "At each structure's end our DFT code searched for a lower electronic state, with the net spin free. The atoms were held in that search, so it can miss a state that is lower only once they have moved. For the states that count it found none more than 0.03 eV lower.", "With r²SCAN+rVV10, VASP also relaxed the states that are stable or nearly so in a larger supercell, of 95 atoms whose images lie 15.2 Å apart, and corrected them likewise. That changed their energies by −0.21 eV at 0, −0.12 eV at −1 and −0.02 eV at −2. In that cell they and the perfect crystal were last relaxed with four k-points in place of one, which by itself changed their energies by up to 0.16 eV, except that a state with a trapped or a widely spread carrier kept one, and takes that change from a state without it. DD-RSH-CAM wasn't run in that cell, and its energies at those charges are given the same changes. Any other charge takes the change of the nearest one that was repeated.", "The defect is neutral at every Fermi level, with no level found in the gap. No positive state was found to be stable in the gap. No negative state was found to be stable in the gap (though the crossing (0/−1) lies only 0.21 eV inside the conduction band).", "Counting from the valence-band top, the study from r²SCAN+rVV10's energies, in HSE06's gap of 0.8 eV, has no level in the gap.", "At a charge of 0, it has 6 Te at 2.78 to 3.08 Å, where Bi had 6 Te at 3.06 to 3.26 Å.", "The defect's own relaxation in DD-RSH-CAM gained 0.00 eV at 0, 0.01 eV at −1 and 0.00 eV at −2."]}, "run_times": ["HSE06 single point, with a search for lower states, in our DFT code (50 atoms): 705 s on 8 vCPUs (Intel Xeon).", "HSE06 relaxation, with a search for lower states, in our DFT code, 4 runs (50 atoms): 351 to 790 s each on 8 vCPUs (Intel Xeon).", "HSE06 band edges of the host in our DFT code, 2 runs (5 atoms): 8 to 13 s each on 16 vCPUs (AMD EPYC, Intel Xeon).", "HSE06 relaxation of the host's own cell in our DFT code (5 atoms): 56 s on 8 vCPUs (Intel Xeon).", "DD-RSH-CAM single point, with a search for lower states, in our DFT code (50 atoms): 543 s on 8 vCPUs (Intel Xeon).", "DD-RSH-CAM relaxation, with a search for lower states, in our DFT code, 4 runs (50 atoms): 245 to 937 s each on 8 vCPUs (Intel Xeon).", "DD-RSH-CAM band edges of the host in our DFT code (5 atoms): 8 s on 16 vCPUs (AMD EPYC).", "DD-RSH-CAM relaxation of the host's own cell in our DFT code (5 atoms): 15 s on 8 vCPUs (AMD EPYC).", "HSE06 single point of a reference in our DFT code, 2 runs (1 to 2 atoms): 11 to 16 s each on 8 vCPUs (AMD EPYC).", "r²SCAN+rVV10 single point, with a search for lower states, in our DFT code, 2 runs (50 atoms): 55 to 133 s each on 8 vCPUs (AMD EPYC, Intel Xeon).", "r²SCAN+rVV10 single point of a reference in our DFT code, 2 runs (1 to 2 atoms): 3 to 6 s each on 8 vCPUs (AMD EPYC, Intel Xeon)."]}